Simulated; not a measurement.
{"formula": "BaSr3Pt", "space_group": "Cmc2_1", "property": "plasma frequency and Fermi velocity", "method": {"name": "r²SCAN+rVV10", "program": "The DFT code and BoltzTraP2 26.3.1", "known_error": "In our tests on 28 metals, its plasma frequencies missed the measured ones by 13% in the median and were mostly too high, most of all in the magnets Fe and FeSn, at 1.7 and 2.6 times the measured."}, "notes": ["BoltzTraP2 interpolated the bands from 560 irreducible k-points. The sums over the Fermi surface are at 300 K, without spin–orbit coupling. The plasma frequency is Drude's, unscreened. All electrons are taken to have one mean free path λ, which isn't calculated. Correlations that make electrons heavier are left out."], "structure": {"cell": {"a": 8.578, "b": 15.205, "c": 7.16}, "sites": [["Ba", "4a", 0, 0.0847, 0], ["Sr", "4a", 0, 0.4151, 0.4464], ["Sr", "8b", 0.2465, 0.3261, 0.9739], ["Pt", "4a", 0, 0.2498, 0.2276]], "relaxed_in": "r²SCAN+rVV10", "starting_structure": "a calculated one from the Open Quantum Materials Database"}, "values": {"plasma_frequency_eV": 1.24, "rms_fermi_velocity_1e5_m_per_s": 2.15, "resistivity_times_mean_free_path_1e-16_ohm_m2": 75.6, "lowest_plasma_frequency_eV": 1.11, "highest_plasma_frequency_eV": 1.4, "resistivity_times_mean_free_path_along_best_axis_1e-16_ohm_m2": 59.2, "resistivity_times_mean_free_path_along_worst_axis_1e-16_ohm_m2": 100}, "ground_state": {"method": "r²SCAN+rVV10", "program": "dft", "energy_above_hull_meV_per_atom": 3, "magnetic_order": "none"}, "notes_on_the_results": {"notes": ["The plasma frequency is 1.40 eV along c, 1.19 along a and 1.11 along b, with a root mean square of 1.24. On their own k-mesh, these sums have 0.60 states per eV and atom at the Fermi level.", "The resistivity times λ is 59.2 × 10⁻¹⁶ Ω m² along c, 78.3 along a and 100 along b, with a harmonic mean of 75.6."]}, "run_times": {"this_property": ["r²SCAN+rVV10 single point with band energies, 7 runs (10 atoms, 96 k-points): from 16 s (bands at 218 k-points) to 46 s (bands at 560 k-points) on 16 vCPUs (AMD EPYC), summing to 3.4 min.", "BoltzTraP2, band interpolation and Boltzmann transport, 4 runs (10 atoms, 7 bands): from 2 s (36 irreducible k-points) to 4 s (560 irreducible k-points) on 4 vCPUs (AMD EPYC), summing to 10 s.", "Together these used 56 vCPU-minutes."]}}